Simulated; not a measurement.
{"formula": "YSc3Ni2", "space_group": "Pmc2_1", "property": "electric field gradients and quadrupole couplings", "method": {"name": "r²SCAN", "program": "our DFT code", "known_error": "In our tests on 74 crystals, 83 quadrupole couplings of various elements lay typically 10% from the measured ones, and within 25% four times in five, though small ones can be far off."}, "notes": ["The gradients are for atoms at rest. Vzz is the tensor's principal value of largest size. A coupling is the size of eQVzz/h, for the isotope's tabulated quadrupole moment Q (Stone, IAEA, INDC(NDS)-0833, 2021). A site's number counts its element's sites in the structure's order."], "caution": "Some of these results are doubtful; see the notes after them.", "values": {"sites": {"Y": {"Vzz_1e21_V_per_m2": 5.03, "asymmetry": 0.94}, "Sc1": {"Vzz_1e21_V_per_m2": -1.82, "asymmetry": 0.86, "Vzz_axis": "along b", "isotope": "45Sc", "quadrupole_coupling_size_MHz": 9.69, "highest_NQR_line_MHz": 1.91}, "Sc2": {"Vzz_1e21_V_per_m2": -2.35, "asymmetry": 0.05, "Vzz_axis": "along b", "isotope": "45Sc", "quadrupole_coupling_size_MHz": 12.5, "highest_NQR_line_MHz": 2.68}, "Sc3": {"Vzz_1e21_V_per_m2": 3.44, "asymmetry": 0.38, "Vzz_axis": "at 73° to its shortest bond (to Ni)", "isotope": "45Sc", "quadrupole_coupling_size_MHz": 18.3, "highest_NQR_line_MHz": 3.86}, "Ni1": {"Vzz_1e21_V_per_m2": -4.15, "asymmetry": 0.95, "isotope": "61Ni", "quadrupole_coupling_size_MHz": 16.2, "highest_NQR_line_MHz": 9.27}, "Ni2": {"Vzz_1e21_V_per_m2": -2.01, "asymmetry": 0.89, "isotope": "61Ni", "quadrupole_coupling_size_MHz": 7.86, "highest_NQR_line_MHz": 4.42}}}, "structure": {"cell": {"a": 3.425, "b": 8.881, "c": 8.095}, "sites": [["Y", "2a", 0, 0.0691, 0], ["Sc", "2a", 0, 0.2922, 0.3336], ["Sc", "2b", 0.5, 0.2253, 0.6824], ["Sc", "2b", 0.5, 0.4382, 0.0168], ["Ni", "2a", 0, 0.4278, 0.741], ["Ni", "2b", 0.5, 0.0792, 0.277]], "relaxed_in": "r²SCAN", "starting_structure": "a calculated one from the Alexandria database"}, "ground_state": {"method": "r²SCAN", "program": "our DFT code", "energy_above_hull_meV_per_atom": 52, "magnetic_order": "none"}, "notes_on_the_results": {"notes": ["The gradient at Ni1 and Ni2 is less sure than the known error says. In our repeats of gradients over 0.3 × 10²¹ V/m² that passed our other checks, our DFT code's and VASP's sizes differed by over a quarter at 17 of 48 sites of Ni and 12 of 44 of Ir, against 4% of all others.", "At Y, Ni1 and Ni2, a coarser mesh of k-points may change the gradient by up to a quarter, or by 0.04 × 10²¹ V/m² where it is small.", "Where the asymmetry is near 1, Vzz's sign and axis say little."]}, "run_times": {"this_property": ["Our DFT code, r²SCAN single point with electric field gradients (12 atoms, 780 k-points): 57 s on 16 vCPUs (Intel Xeon).", "Our DFT code, r²SCAN single point with electric field gradients (12 atoms, 352 k-points): 2.2 min on 4 vCPUs (Intel Xeon).", "Together these used 24 vCPU-minutes."]}}